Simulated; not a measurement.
{"formula": "K2PtCl4", "space_group": "P4/mmm", "property": "barrier to an ion's migration", "of": {"ion": "K", "charge": 1, "mechanism": "interstitial", "path": "the easiest"}, "method": {"name": "HSE06 in a supercell, on paths from nudged elastic bands in the learned potential PET-MAD", "program": "The DFT code, with UPET 0.3.1 and ASE 3.30 for the paths", "known_error": "In our tests on 21 barriers of charged defects in insulators, nearly all of them vacancies, HSE06 missed the measured one by 0.16 eV on average and was too low in 17, where r²SCAN missed by 0.13 eV."}, "notes": ["The barrier is the least energy, above the lowest form of one isolated interstitial, at which the hops that were found join into an endless path. The energy to make the interstitial, its binding to other defects, and zero-point motion are left out.", "The supercell has 56 atoms and repeats every 12.7 Å, with the crystal's lattice held. The interstitial is made by adding K⁺, against a uniform background charge, so no polaron goes with it. The lattice is r²SCAN+rVV10's, and HSE06's own could give another barrier. Nothing is added to HSE06 for the dispersion forces that the ground state's method has. The potential has no notion of charge, so its own energies may be those of another charge.", "The potential's own figures, the hops' lengths and the size corrections come from structures that the learned potential PET-MAD relaxed and DFT didn't. The potential was trained on r²SCAN, and has no notion of charge.", "Each energy has its own size correction, for the strain between the defect and its periodic copies, which the potential finds in a cell of 224 atoms.", "HSE06 samples the supercell's whole zone with one special k-point.", "The search follows a limited number of forms and hops, and can miss a lower path.", "Fixed settings of the search for hops, unless a run says otherwise: BFGS relaxes the defect's forms to 0.015 eV/Å or for 150 steps, whichever comes first. Each hop is first relaxed halfway along, in up to 5 of the roomiest ways past the atoms in between. Only hops that may bear on a barrier, and a few more, get a band, by one of those ways. Another way gets one only if its middle lies below that band's top, so a lower way can be missed. A band starts with 5 to 9 images between its ends, and has springs of 1 eV/Å² and the improved tangent. FIRE moves it to 0.3 eV/Å or for 25 steps, and then, with its top image climbing and looser limits for the others, to 0.04 eV/Å or for 80 steps. A band that passes a resting place is split there. A top image that hasn't settled is then moved on its own, by BFGS. A hop is given up if its ends relax to other places, if over 0.12 eV/Å is left on its top image, or if an atom jumps over 2.2 Å between images. In a larger cell BFGS relaxes each form and saddle to 0.01 eV/Å or for 110 steps, with a saddle kept from moving along its unstable mode, or along its band if none is found. It counts as lost there if its fastest atom's distance to one of its 4 nearest neighbours changes by over 0.3 Å. Any band still running 120 minutes into the search is stopped, and so is any relaxation at 180 minutes.", "Fixed settings of the denser bands in PET-MAD: up to 12 hops that still have no saddle, and may decide the easiest path or the barrier that was asked for, get such bands from two starts, and keep the lower. Those have 7 to 35 images between their ends, whatever number the run has set, and springs of 5 eV/Å². FIRE moves them whole for up to 250 steps, and only then do their top images climb, by BFGS. They are given up 220 minutes into the search, and in this potential the search's other two limits on time are 180 minutes longer than usual.", "Fixed settings of DFT's correction of a hop: it takes up to 10 quasi-Newton steps, which start from the potential's force constants and move no atom over 0.2 Å. They end once the next is predicted to change the energy by under 0.02 eV, or 0.06 after the last that is allowed, and that change is added. A saddle whose first forces reach 0.15 eV/Å (rms) is also tested by a step off it, if any step is left. HSE06 takes its own such steps after the semilocal functional's, from that one's geometry and force constants wherever it has settled the cell.", "The values leave out spin–orbit coupling.", "The remaining notes are on the crystal's structure and ground state.", "In our tests on compounds of Rh, Ir, Pd, Pt or Au with oxygen or a halogen, the gap in r²SCAN+rVV10 was typically 30 to 50% narrower than HSE06's, which may itself be too wide.", "With spin–orbit coupling a gap in r²SCAN+rVV10 is usually too narrow, so it needn't be nearer the real one than the gap without."], "caution": "Some of these results are doubtful; see the notes after them.", "structure": {"cell": {"a": 6.958, "c": 4.045}, "sites": [["K", "2e", 0, 0.5, 0.5], ["Pt", "1a", 0, 0, 0], ["Cl", "4j", 0.2351, 0.2351, 0]], "relaxed_in": "r²SCAN+rVV10", "starting_structure": "a measured one from the Crystallography Open Database"}, "values": {"barrier_eV": 0.43, "path_crosses_the_crystal": "in the ab plane", "hops_calculated_in_DFT": [{"between": "two like interstitial sites", "atoms_move_in_step": false, "atoms_move_by_Å": [3.48, 3.47], "saddle_above_the_lowest_form_eV": 0.43}], "neighbours_of_the_ion_that_moves_farthest": {"at_the_limiting_saddle": "4 Cl at 2.94 Å and 4 K at 3.99 to 4.49 Å", "nearest_other_atom_there": "Cl at 4.22 Å", "nearest_Cl_there_had_they_not_moved": "2.77 Å"}, "size_correction_in_the_barrier_eV": -0.03, "by_the_learned_potential_alone": {"barrier_eV": 0.54, "energies_along_the_limiting_hop_without_size_correction_eV": [0.0, 0.18, 0.47, 0.56, 0.49, 0.43, 0.49, 0.56, 0.47, 0.19, 0.0], "limiting_hop_bows_by_Å": 0.0}}, "ground_state": {"method": "r²SCAN+rVV10", "program": "dft", "energy_above_hull_meV_per_atom": 16, "magnetic_order": "none"}, "notes_on_the_results": {"notes": ["As the potential relaxes it, without DFT, the interstitial is at (0.50, 0.50, 0.50), with 8 Cl at 3.23 Å and 4 K at 3.75 Å.", "In the potential, and before any correction for the cell's size, the limiting hop has a resting place on the way, 0.14 eV below the saddle.", "For comparison, r²SCAN+rVV10 by the DFT code puts the limiting saddle 0.51 eV above the same form of the interstitial, with the same correction for the cell's size, where HSE06 has 0.43. r²SCAN+rVV10's forces were already small for the interstitial and the saddle, which it left as the potential had relaxed them.", "On the interstitial as the potential had relaxed it, HSE06 found forces of 0.16 eV/Å (rms), and took 1 step, which moved atoms by up to 0.03 Å. On the saddle as the potential had relaxed it, HSE06 found forces of 0.17 eV/Å (rms), and took 1 step, which moved atoms by up to 0.06 Å.", "Of 2 candidate hops, the potential has a finished band for each. With no correction for the cell's size, it has the limiting hop's top at 0.56 eV. The lowest hop that this calculation left to the potential is one of 4.04 Å along c, with its top at 0.87 eV.", "HSE06's barrier was sought only for the easiest path. In the semilocal functional, the easiest path takes 0.51 eV, and joining hops into one network in all three directions takes 0.77 eV, by a calculation that rests partly on structures which only the potential relaxed.", "To the potential this lattice is squeezed, with a mean pressure of 0.5 GPa, which can shift its own values.", "In the supercell the potential has 0.56 eV for the saddle that limits its own easiest path, and on the same structures, with no atom moved, a second potential, PET-OMat, has 0.46 eV."]}, "run_times": {"this_property": ["HSE06 single point, 6 runs: from 7 s (7 atoms, 45 k-points) to 54 s (57 atoms, 1 k-point, charged cell) on 16 vCPUs (AMD EPYC), summing to 4.1 min.", "The learned potential PET-MAD, relaxations and nudged elastic bands for an interstitial's hops, then single points of the smaller cell in PET-OMat (57 atoms, at least 2 paths, minima and saddles relaxed again with 225 atoms): 1.8 min on 16 vCPUs (AMD EPYC).", "The learned potential PET-MAD, finite-difference Hessian to precondition DFT's steps, 2 runs (57 atoms): 38 to 57 s each on 4 vCPUs (AMD EPYC).", "r²SCAN+rVV10 single point, 2 runs (57 atoms, 1 k-point, charged cell): 32 to 33 s each on 4 vCPUs (AMD EPYC).", "Together these used 1.7 vCPU-hours."]}}